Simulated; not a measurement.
{"formula": "PuNi3", "space_group": "R-3m", "property": "a calculation that gave no result", "of": {"calculation": "the analysis of the Fermi level"}, "method": {"name": "the analysis of the Fermi level, for the crystal as relaxed in r²SCAN", "program": "dft"}, "notes": ["The remaining notes are on the crystal's structure and ground state.", "A partly filled 5f shell has several states in r²SCAN, and a calculation can end in one that is up to 0.1 eV per atom above the lowest, with another gap and another ranking of the magnetic orders. In our tests, r²SCAN's volumes for metals with moments on plutonium ran from 6% too small to 10% too large.", "The ground state's moments on plutonium are the spins alone, without the orbital moments that spin–orbit coupling brings. The real moments on plutonium, and their order, may be quite different, and in many such metals they vanish.", "DFT can miss strong correlation in the 5f bands of plutonium, so the real states at the Fermi level may be quite different.", "r²SCAN can give a metal moments that are too large, or that the real one lacks, and can choose the wrong order."], "caution": "The crystal's structure or ground state is in some doubt; see the notes after the results.", "structure": {"cell": {"a": 4.905, "c": 24.246}, "sites": [["Pu", "3a", 0, 0, 0], ["Pu", "6c", 0, 0, 0.1407], ["Ni", "3b", 0, 0, 0.5], ["Ni", "6c", 0, 0, 0.3329], ["Ni", "18h", 0.1664, 0.8336, 0.2516]], "relaxed_in": "r²SCAN", "starting_structure": "a measured one from the Crystallography Open Database"}, "ground_state": {"method": "r²SCAN", "program": "dft", "energy_above_hull_meV_per_atom": 8, "magnetic_order": "ferrimagnetic", "kind_of_order_is_decided_in_this_method": false}, "notes_on_the_results": {"notes": ["The DFT code has no result, since this run didn't finish.", "The remaining notes are on the crystal's structure and ground state.", "The magnetic order is undecided, since the lowest states are too close to rank with confidence.", "In its magnetic order, a distortion strains the crystal by up to 0.5% and shifts atoms by up to 0.04 Å, which is averaged out in the structure that is given."]}, "run_times": {"this_calculation": ["r²SCAN single point with density of states, with its SCF unconverged, 3 runs (24 atoms, 896-point k-mesh for the density of states, spin-polarised): from 7.6 min (175 k-points) to 99 min (539 k-points) on 16 vCPUs (AMD EPYC), summing to 2.4 h.", "r²SCAN single point with density of states (24 atoms, 175 k-points, 896-point k-mesh for the density of states, spin-polarised): 32 min on 32 vCPUs (Intel Xeon).", "r²SCAN single point with density of states, out of memory (24 atoms, 539 k-points, 896-point k-mesh for the density of states, spin-polarised): 5 s on 32 vCPUs (AMD EPYC).", "Together these used 56 vCPU-hours."]}}